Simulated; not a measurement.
{"material": "amorphous Hf₅₉Al₃₆Zr₅ oxide", "nominal_atomic_percent": {"Al": 12.77, "Hf": 20.92, "O": 64.54, "Zr": 1.77}, "how_its_cells_were_made": "The learned potential PET-MAD-S 1.6 cooled 6 melts of about 99 atoms (starting temperature 4000 to 4400 K) at 89 to 98 K/ps, with its pressure corrected to DFT's, to 45% of their starting temperature, and then to 300 K in a few ps. VASP, in r²SCAN+rVV10 without spin, then relaxed each glass's atoms and volume at 0 K. Springs kept the hot anions from pairing. So fast a quench leaves more disorder than a real glass has, and the composition may really crystallise or unmix.", "cell": "Number 1 of 6. One cell's values scatter about the glass's.", "atoms_in_the_cell": {"Al": 12, "Hf": 21, "O": 64, "Zr": 2}, "structure": {"method": "A learned potential's quench, last relaxed in r²SCAN+rVV10 by our DFT code.", "cubic_cell_side_angstrom": 10.608, "positions_angstrom": {"Al": [[0.74, 9.09, 1.79], [7.28, 3.63, 1.52], [9.59, 0.38, 5.64], [0.05, 8.38, 5.08], [9.02, 2.83, 3.75], [9.27, 7.54, 0.75], [2.85, 9.54, 9.62], [7.57, 6.5, 3.29], [1.12, 5.83, 0.05], [1.16, 0.84, 4.07], [6.34, 1.33, 5.17], [1.79, 0.86, 0.87]], "Hf": [[4.35, 6.6, 10.01], [5.69, 6.56, 6.69], [0.42, 3.86, 7.77], [3.4, 6.47, 2.65], [8.28, 2.04, 7.76], [8.85, 5.35, 5.95], [5.86, 4.2, 4.23], [4.63, 0.75, 7.98], [5.69, 9.19, 2.37], [0.05, 6.05, 3.07], [7.63, 9.21, 6.88], [9.73, 10.53, 9.82], [2.44, 6.74, 7.37], [2.98, 3.34, 5.76], [10.17, 7.58, 8.22], [9.99, 3.34, 0.27], [7.54, 5.9, 9.51], [1.39, 0.3, 7.4], [5.29, 3.85, 8.18], [6.47, 9.07, 9.88], [5.1, 1.21, 0.53]], "O": [[4.87, 4.69, 5.99], [3.33, 8.0, 8.93], [4.17, 8.16, 3.44], [8.26, 1.17, 9.62], [5.21, 2.22, 9.43], [4.59, 10.14, 9.75], [4.09, 5.62, 8.14], [1.93, 5.95, 3.72], [9.56, 4.49, 4.09], [7.0, 5.86, 5.0], [9.88, 0.73, 7.47], [1.0, 4.22, 9.68], [4.38, 4.94, 3.18], [1.99, 4.86, 6.63], [6.47, 10.27, 8.2], [6.97, 8.07, 3.27], [5.05, 7.95, 0.7], [6.6, 10.31, 0.84], [2.95, 10.58, 4.28], [0.29, 4.76, 1.39], [3.16, 10.0, 6.99], [8.83, 2.8, 1.98], [1.41, 2.29, 6.8], [9.26, 3.39, 6.49], [1.26, 6.7, 9.03], [5.2, 0.35, 6.13], [6.03, 7.37, 8.66], [9.54, 6.51, 9.87], [0.57, 8.35, 3.41], [5.71, 0.13, 3.81], [9.46, 3.26, 8.91], [8.93, 6.68, 2.23], [4.2, 10.5, 1.82], [1.05, 0.27, 2.41], [0.6, 9.47, 8.7], [2.89, 6.01, 0.68], [5.91, 2.54, 1.75], [2.56, 0.66, 9.04], [6.96, 4.95, 2.64], [2.17, 2.36, 4.13], [9.2, 9.24, 5.62], [7.54, 7.55, 0.17], [6.12, 8.4, 5.94], [8.6, 9.05, 8.84], [9.78, 6.79, 4.84], [3.84, 2.61, 7.36], [8.3, 7.2, 7.19], [3.16, 1.94, 1.21], [7.84, 0.65, 6.01], [0.92, 7.85, 6.57], [10.01, 1.49, 4.32], [6.98, 5.03, 7.67], [6.41, 2.44, 7.16], [10.2, 5.63, 7.38], [5.7, 5.04, 10.01], [0.3, 1.46, 0.07], [3.88, 7.4, 6.12], [4.78, 2.49, 4.67], [0.73, 10.36, 5.46], [0.58, 7.26, 1.17], [7.32, 2.69, 4.36], [8.07, 4.33, 0.1], [1.92, 9.68, 0.49], [9.74, 9.3, 0.83]], "Zr": [[3.86, 1.35, 3.2], [4.23, 9.35, 5.3]]}}, "density": {"method": "The volume that VASP's r²SCAN+rVV10 gave after the learned potential's quench.", "known_error": "It was 4% from the measured density (root mean square) in 45 oxide glasses and dense films.", "g_per_cm3": 7.34}, "thermal_conductivity": {"method": "Calculated by the harmonic theory of Allen and Feldman, in r²SCAN+rVV10 without spin, by our plane-wave PAW DFT code. That relaxed the cell's atoms again at its volume, to 0.003 eV/Å, and found its force constants by perturbation theory, at 500 eV and Γ. They were interpolated to 4×4×4 wavevectors, with the long-ranged forces of the Born charges. A mode's diffusivity sums its couplings to the others by the heat flux, and we gave that sum's delta function a Gaussian's standard deviation of 1.3 meV, which is four spacings of the lower half of the modes. The modes have Bose–Einstein statistics, and the structure is frozen at every temperature. Anharmonicity, the long free paths of sound waves, any electrons' heat and a film's interfaces are left out.", "known_error": "It usually reads low, and it failed its check on films. For about 55 bulk oxide glasses at room temperature, it gave a median 0.8 of the measured value, and 0.65 to 1.1 for eight in ten. About a quarter of those were measured as diffusivities, which we multiplied by our own heat capacities. For 19 oxide and nitride films the median was 0.8 too, but that range was 0.5 to 1.6, and it predicted the changes between one laboratory's films no better than assuming none. In–Zn and In–Ga–Zn oxides read 0.45 to 0.75, and no oxide of Hf or Zr could be checked. Other temperatures are nearly unchecked, and the cold values can be much lower still, as Si₃N₄'s was at 100 K.", "at_300_k_w_per_m_k": 0.82, "along_x_y_and_z_at_300_k_w_per_m_k": [0.84, 0.803, 0.817], "by_temperature_w_per_m_k": {"100 K": 0.362, "150 K": 0.523, "200 K": 0.651, "250 K": 0.749, "300 K": 0.82, "400 K": 0.911, "500 K": 0.963, "600 K": 0.994}}, "dielectric_response": {"method": "Perturbation theory in r²SCAN+rVV10 by our DFT code, on a shifted 2×2×2 mesh, with the ions' part from the harmonic modes at Γ. One soft mode can dominate that part in a cell.", "known_error": "These weren't themselves checked against measurements. In 356 oxide cells both constants were a median 2% above those of a method in VASP, whose static constant erred by about 25% against measured oxides. That one was 1.6 to 1.8 times too high for five of nine films with much La or Zr, and only 0.4 to 0.6 of the four highest measured constants, those of Nb₂O₅, SrTa₂O₆, LaLuO₃ and a bismuth borate.", "electronic_dielectric_constant": 3.85, "static_dielectric_constant": 15.8, "mean_born_charges_e": {"Al": 3.02, "Hf": 4.74, "O": -2.27, "Zr": 4.82}}, "run_times": ["r²SCAN+rVV10 relaxation, perturbation theory with a field and Allen–Feldman sums in our DFT code (99 atoms): 517 s on 16 vCPUs (AMD EPYC)."]}